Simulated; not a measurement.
{"formula": "FrHgF3", "space_group": "Pm-3m", "property": "spin–orbit splittings at the band edges", "method": {"name": "r²SCAN with spin–orbit coupling", "program": "dft", "known_error": "In our tests on 11 semiconductors with no atom heavier than tellurium, r²SCAN's split-off energies were typically 5% under the measured ones (in Carrier and Wei, arXiv:cond-mat/0403409), while its gaps are usually too narrow, and its spin splittings have had only one test against measurement (Sakano et al., arXiv:1205.3005)."}, "notes": ["The bands, and so the gap, were made self-consistent with spin–orbit coupling, with no atom moved.", "The crystal has an inversion, which with time reversal keeps every level twofold, so no band's spins are split.", "Coordinates of k are in the reciprocal axes of the conventional cell.", "The remaining notes are on the crystal's structure and ground state.", "Nearly all the compounds of Fr from which the hull is built are copies of like elements' compounds, so a missing competing phase is likelier than usual.", "The gap of a halide in r²SCAN is typically 25 to 35% too narrow, by our tests.", "With spin–orbit coupling a gap in r²SCAN is usually too narrow, so it needn't be nearer the real one than the gap without."], "structure": {"cell": {"a": 4.614}, "sites": [["Fr", "1a", 0, 0, 0], ["Hg", "1b", 0.5, 0.5, 0.5], ["F", "3c", 0, 0.5, 0.5]], "relaxed_in": "r²SCAN", "starting_structure": "a guess, made by putting other elements into another crystal's structure, with its cell estimated from like compounds, by learned potentials and a fit to DFT's volumes"}, "values": {"r²SCAN_gap_without_the_coupling_eV": 1.17, "r²SCAN_gap_with_the_coupling_eV": 1.06, "valence_top_at": "near k = (0.5, 0.5, 0.49)", "conduction_bottom_at": "Γ", "valence_spin_splitting_meV": 0, "valence_spin_splitting_coefficient_α_eV_Å": 0, "conduction_spin_splitting_meV": 0, "conduction_spin_splitting_coefficient_α_eV_Å": 0}, "ground_state": {"method": "r²SCAN", "program": "dft", "energy_above_hull_meV_per_atom": 0, "magnetic_order": "none"}, "notes_on_the_results": {"notes": ["Without the coupling, neither edge is a threefold level that lies clear of the other bands, so no split-off energy is given."]}, "run_times": {"this_property": ["r²SCAN+SOC single point with band energies (5 atoms, 5×5×5 k-mesh, with a search for the band edges over many further k-points): 27 s on 16 vCPUs (Intel Xeon)."]}}